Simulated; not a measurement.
{"material": "amorphous Bi₆₁Al₃₂Ta₇ oxide", "nominal_atomic_percent": {"Al": 12.45, "Bi": 23.74, "O": 61.09, "Ta": 2.72}, "how_its_cells_were_made": "The learned potential PET-MAD-S 1.6 cooled 6 melts of about 100 atoms (starting temperature 3500 to 4100 K) at 77 to 89 K/ps, with its pressure corrected to DFT's, to 45% of their starting temperature, and then to 300 K in a few ps. VASP, in r²SCAN+rVV10 without spin, then relaxed each glass's atoms and volume at 0 K. Springs kept the hot anions from pairing. So fast a quench leaves more disorder than a real glass has, and the composition may really crystallise or unmix.", "cell": "Number 4 of 6. One cell's values scatter about the glass's.", "atoms_in_the_cell": {"Al": 12, "Bi": 23, "O": 60, "Ta": 3}, "structure": {"method": "A learned potential's quench, last relaxed in r²SCAN+rVV10 by our DFT code.", "cubic_cell_side_angstrom": 11.441, "positions_angstrom": {"Al": [[6.07, 2.48, 7.4], [0.11, 2.41, 6.29], [11.23, 1.35, 9.24], [9.02, 8.54, 3.93], [8.22, 1.54, 8.97], [10.86, 10.38, 10.36], [8.66, 2.04, 6.03], [3.99, 7.47, 5.23], [1.25, 6.28, 0.38], [7.04, 8.0, 6.37], [7.22, 0.86, 0.24], [9.7, 6.84, 1.09]], "Bi": [[2.82, 0.7, 7.85], [9.34, 0.12, 2.92], [0.74, 3.66, 3.26], [4.73, 7.22, 10.87], [5.54, 10.79, 6.02], [2.25, 3.61, 10.35], [9.42, 10.16, 7.23], [0.55, 0.99, 0.84], [2.48, 8.77, 8.02], [5.79, 9.73, 2.16], [2.35, 9.64, 0.44], [6.97, 2.68, 3.31], [0.87, 7.85, 3.4], [6.03, 10.21, 9.7], [1.59, 5.71, 6.28], [8.62, 5.06, 6.16], [4.03, 1.55, 1.61], [7.31, 5.93, 2.57], [3.89, 5.67, 2.44], [3.85, 3.04, 4.94], [4.54, 5.33, 7.9], [9.84, 3.6, 11.26], [1.4, 11.09, 5.0]], "O": [[7.95, 2.61, 11.39], [7.58, 0.81, 1.99], [0.52, 7.32, 7.72], [5.7, 7.82, 1.34], [5.66, 1.81, 0.05], [0.73, 1.91, 7.85], [2.15, 5.19, 3.57], [5.48, 1.68, 4.45], [8.48, 0.87, 7.3], [6.71, 8.15, 9.94], [5.15, 4.45, 3.68], [1.49, 9.5, 2.42], [5.48, 8.2, 5.67], [11.43, 6.86, 1.49], [7.23, 9.66, 7.07], [10.45, 2.38, 1.52], [8.3, 7.59, 5.22], [2.99, 0.93, 5.75], [1.36, 10.69, 7.1], [9.28, 8.43, 8.56], [9.58, 5.88, 8.62], [3.72, 7.48, 3.52], [2.44, 4.95, 8.02], [2.57, 7.45, 0.46], [6.13, 4.51, 1.03], [8.87, 7.66, 2.41], [6.48, 10.57, 0.37], [5.71, 0.78, 7.49], [8.92, 5.27, 1.38], [8.11, 10.03, 3.68], [0.34, 2.47, 10.67], [0.08, 8.78, 10.19], [4.06, 10.23, 7.5], [3.77, 5.81, 5.88], [9.31, 7.17, 10.85], [4.2, 9.25, 10.68], [7.17, 6.68, 7.54], [2.12, 2.14, 2.94], [10.71, 8.98, 4.19], [3.86, 10.85, 1.62], [10.18, 11.15, 8.92], [10.3, 11.0, 0.47], [9.72, 2.31, 9.34], [8.43, 1.48, 4.41], [0.81, 0.08, 10.16], [7.69, 0.29, 10.05], [1.16, 3.55, 5.47], [6.86, 2.76, 8.95], [9.97, 3.19, 6.26], [8.2, 4.65, 4.13], [0.47, 6.01, 10.29], [7.31, 3.2, 6.31], [1.9, 4.68, 0.74], [2.79, 1.82, 0.0], [4.55, 4.08, 10.14], [7.14, 5.31, 10.07], [11.29, 1.01, 5.23], [2.52, 8.16, 5.97], [4.51, 3.16, 7.02], [4.0, 7.31, 8.64]], "Ta": [[10.9, 7.22, 9.23], [7.99, 6.82, 9.35], [6.25, 3.63, 10.85]]}}, "density": {"method": "The volume that VASP's r²SCAN+rVV10 gave after the learned potential's quench.", "known_error": "It was 4% from the measured density (root mean square) in 45 oxide glasses and dense films.", "g_per_cm3": 7.36}, "thermal_conductivity": {"method": "Calculated by the harmonic theory of Allen and Feldman, in r²SCAN+rVV10 without spin, by our plane-wave PAW DFT code. That relaxed the cell's atoms again at its volume, to 0.003 eV/Å, and found its force constants by perturbation theory, at 500 eV and Γ. They were interpolated to 4×4×4 wavevectors, with the long-ranged forces of the Born charges. A mode's diffusivity sums its couplings to the others by the heat flux, and we gave that sum's delta function a Gaussian's standard deviation of 1 meV, which is four spacings of the lower half of the modes. The modes have Bose–Einstein statistics, and the structure is frozen at every temperature. Anharmonicity, the long free paths of sound waves, any electrons' heat and a film's interfaces are left out.", "known_error": "It usually reads low, and it failed its check on films. For about 55 bulk oxide glasses at room temperature, it gave a median 0.8 of the measured value, and 0.65 to 1.1 for eight in ten. About a quarter of those were measured as diffusivities, which we multiplied by our own heat capacities. For 19 oxide and nitride films the median was 0.8 too, but that range was 0.5 to 1.6, and it predicted the changes between one laboratory's films no better than assuming none. In–Zn and In–Ga–Zn oxides read 0.45 to 0.75, and no oxide of Hf or Zr could be checked. Other temperatures are nearly unchecked, and the cold values can be much lower still, as Si₃N₄'s was at 100 K.", "cautions": ["Some of these results are doubtful; see the notes after them."], "at_300_k_w_per_m_k": 0.558, "along_x_y_and_z_at_300_k_w_per_m_k": [0.566, 0.575, 0.533], "by_temperature_w_per_m_k": {"100 K": 0.293, "150 K": 0.394, "200 K": 0.468, "250 K": 0.521, "300 K": 0.558, "400 K": 0.605, "500 K": 0.631, "600 K": 0.646}, "notes_on_the_results": {"cautions": ["In this cell, some interpolated modes away from Γ are imaginary, and are left out."]}}, "dielectric_response": {"method": "Perturbation theory in r²SCAN+rVV10 by our DFT code, on a shifted 2×2×2 mesh, with the ions' part from the harmonic modes at Γ. One soft mode can dominate that part in a cell.", "known_error": "These weren't themselves checked against measurements. In 356 oxide cells both constants were a median 2% above those of a method in VASP, whose static constant erred by about 25% against measured oxides. That one was 1.6 to 1.8 times too high for five of nine films with much La or Zr, and only 0.4 to 0.6 of the four highest measured constants, those of Nb₂O₅, SrTa₂O₆, LaLuO₃ and a bismuth borate.", "electronic_dielectric_constant": 4.58, "static_dielectric_constant": 27.5, "mean_born_charges_e": {"Al": 2.89, "Bi": 3.89, "O": -2.39, "Ta": 6.38}}, "run_times": ["r²SCAN+rVV10 relaxation, perturbation theory with a field and Allen–Feldman sums in our DFT code (98 atoms): 710 s on 16 vCPUs (AMD EPYC)."]}